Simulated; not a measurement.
{"formula": "Hf6RhIr5", "space_group": "C2/m", "property": "Mössbauer parameters", "of": {"nucleus": "193Ir"}, "method": {"name": "r²SCAN", "program": "dft", "known_error": "These runs use's own PAW data, which differ from the ground state's."}, "notes": ["Spin–orbit coupling is left out, which can move the gradients at and beside Hf and Ir. In our tests it moved some heavy elements' by next to nothing, and Bi's in Bi₂Se₃ by over half."], "values": {"sites": {"Ir1": {"isomer_shift_mm_per_s": 0.73, "quadrupole_splitting_mm_per_s": -2.88, "Vzz_1e21_V_per_m2": -18.3, "asymmetry": 0.35, "Vzz_axis": "at 90° to its shortest bond (to Hf)"}, "Ir2": {"isomer_shift_mm_per_s": 1.92, "quadrupole_splitting_mm_per_s": 3.1, "Vzz_1e21_V_per_m2": 20.1, "asymmetry": 0.04, "Vzz_axis": "along c"}, "Ir3": {"isomer_shift_mm_per_s": 2.05, "quadrupole_splitting_mm_per_s": 2.71, "Vzz_1e21_V_per_m2": 17.6, "asymmetry": 0.08, "Vzz_axis": "along c"}}, "mean_isomer_shift_mm_per_s": 1.73}, "structure": {"cell": {"a": 15.476, "b": 4.386, "c": 6.437, "beta": 102.03}, "sites": [["Hf", "4i", 0.1764, 0, 0.3391], ["Hf", "4i", 0.1757, 0, 0.8371], ["Hf", "4i", 0.5002, 0, 0.2495], ["Rh", "2a", 0, 0, 0], ["Ir", "2c", 0, 0, 0.5], ["Ir", "4i", 0.356, 0, 0.4279], ["Ir", "4i", 0.3556, 0, 0.9278]], "relaxed_in": "r²SCAN", "starting_structure": "a guess, made by putting other elements into another crystal's structure, and relaxing or resizing it with learned potentials"}, "ground_state": {"method": "r²SCAN", "program": "dft", "energy_above_hull_meV_per_atom": 3, "magnetic_order": "none"}, "notes_on_the_results": {"notes": ["The parameters are for atoms at rest. Velocities are for the γ ray of 73 keV. The splitting has the sign of eQVzz, for the ground level's tabulated quadrupole moment Q of +751 mb (Stone, IAEA, INDC(NDS)-0833, 2021). A site's number counts its element's sites in the structure's order.", "By Löwdin's projections in the DFT code, Ir1's d orbitals hold 8.02 electrons, and dxy + dx²−y² − (dxz + dyz)/2 − dz² is −0.05, with z along the axis of Vzz; Ir2's d orbitals hold 8.00 electrons, and dxy + dx²−y² − (dxz + dyz)/2 − dz² is +0.02, with z along the axis of Vzz; Ir3's d orbitals hold 8.01 electrons, and dxy + dx²−y² − (dxz + dyz)/2 − dz² is +0.03, with z along the axis of Vzz. These counts move charge from anions to cations, so they compare only between sites with like neighbours, and to about 0.03 electron. A positive imbalance makes Vzz more positive, but uneven p orbitals, which aren't counted, often outweigh it.", "The isomer shift is against Ir metal, from the density at the nucleus by a straight line that is fitted to the measured shifts of 7 sites. So few sites make the known error itself unsure, and five of them are complex ions, which we calculated in salts of our own choice."]}, "run_times": {"this_property": ["r²SCAN single point with electric field gradients (12 atoms, 1,024 k-points): 41 s on 16 vCPUs (Intel Xeon).", "r²SCAN single point with electric field gradients on a coarser k-mesh as a check (12 atoms, 450 k-points): 1.8 min on 4 vCPUs (Intel Xeon).", "r²SCAN single point (12 atoms, 450 k-points): 48 s on 16 vCPUs (Intel Xeon).", "Together these used 31 vCPU-minutes."]}}